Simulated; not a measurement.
{"series": "Pt(MeCp)(CH3)3* + H* → Pt(CH3)3* + MeCpH* (MeCpH is 1-methylcyclopentadiene, C6H8) (MeCp is methylcyclopentadienyl, C6H7), on the clean faces of conductors", "what_changes": "the face", "about": "These values are gathered from the members' own records, and the series may have further members that aren't given here. A pair of members is compared in the methods that have both. The methods disagree on it if two put it in opposite orders, each by more than any stated margin, and it's otherwise too close to tell if one is within that margin. Signs are counted likewise. A percentage is null where the mean size is within the margin. Agreement between methods doesn't show that they're right.", "quantities": [{"quantity": "the reaction's energy, in eV", "methods_and_checks": ["Plane-wave PAW DFT. rev-vdW-DF2 made the structures and vibrations, from starts that learned potentials proposed, and r²SCAN+rVV10, optB88-vdW and RPBE are single points on those structures. optB88-vdW is close kin to rev-vdW-DF2, so their agreement shows little, and RPBE has no dispersion, so it binds large fragments too weakly. A star marks what is adsorbed. Each fragment is alone in its cell on a clean face, where a film that grows is crowded and rough. Energies are electronic, with no zero-point energy unless they say so. Against 9 binding energies of H, O and small molecules on Ru, Rh and Ir, derived from measurements, the mean absolute error was 0.33 eV (29% of the mean size) in rev-vdW-DF2, 0.49 (43%) in r²SCAN+rVV10, 0.33 (29%) in optB88-vdW and 0.29 (25%) in RPBE. In rev-vdW-DF2, all of them were too strong. RPBE's error is mostly that of NH₃ and two alkanes, which it binds too weakly or not at all. In rev-vdW-DF2, 7 differences between them of over 0.2 eV (0.61 on average) were 25% off, and 100% had the right sign. So rev-vdW-DF2 missed our pass mark (0.2 eV and 25%, with differences under 50% off and 85% right in sign). Trends between faces are barely tested. No measured case had a halogen, a precursor or a large ligand, or was on Mo or a compound. In all 26 whole reactions that were checked against tabulated enthalpies (of metal halides, carbonyls and RuO₄), all four methods put the way from the gaseous precursor to the film too far uphill, by a mean 1.6 to 1.9 eV a molecule (47% to 57% of the mean size). Their spread doesn't show this error, and how it's shared among the steps is unknown."], "members": [{"member": "Pt(111)", "note": "Pt(MeCp)(CH3)3* is taken as it lands from the gas, with no full bond from its Pt to the slab. A form with one may be much lower, and may be the one in which it lands on another face.", "rev-vdW-DF2": -2.1, "r²SCAN+rVV10": -2.27, "optB88-vdW": -2.15, "RPBE": -1.64}, {"member": "PtSi(011)", "note": "Pt(MeCp)(CH3)3* is taken as it lands from the gas, with no full bond from its Pt to the slab. A form with one may be much lower, and may be the one in which it lands on another face.", "rev-vdW-DF2": -2.07, "r²SCAN+rVV10": -2.29, "optB88-vdW": -2.01, "RPBE": -1.63}], "agreement": {"margin": 0.05, "all methods but RPBE": {"on_each_member's_sign": {"agree": 2, "disagree": 0}, "on_each_pair's_order": {"agree": 0, "disagree": 0, "too_close_to_tell": 1}}, "all methods": {"on_each_member's_sign": {"agree": 2, "disagree": 0}, "on_each_pair's_order": {"agree": 0, "disagree": 0, "too_close_to_tell": 1}}, "r²SCAN+rVV10 against rev-vdW-DF2": {"on_each_member's_sign": {"agree": 2, "disagree": 0}, "on_each_pair's_order": {"agree": 0, "disagree": 0, "too_close_to_tell": 1}, "mean_difference": -0.195, "mean_absolute_difference_as_percent_of_the_mean_size": 9.4, "mean_absolute_difference_in_changes_between_members_as_percent_of_their_mean_size": null}, "optB88-vdW against rev-vdW-DF2": {"on_each_member's_sign": {"agree": 2, "disagree": 0}, "on_each_pair's_order": {"agree": 0, "disagree": 0, "too_close_to_tell": 1}, "mean_difference": 0.005, "mean_absolute_difference_as_percent_of_the_mean_size": 2.6, "mean_absolute_difference_in_changes_between_members_as_percent_of_their_mean_size": null}, "RPBE against rev-vdW-DF2": {"on_each_member's_sign": {"agree": 2, "disagree": 0}, "on_each_pair's_order": {"agree": 0, "disagree": 0, "too_close_to_tell": 1}, "mean_difference": 0.45, "mean_absolute_difference_as_percent_of_the_mean_size": 21.6, "mean_absolute_difference_in_changes_between_members_as_percent_of_their_mean_size": null}}}, {"quantity": "the barrier, as the rise from the reactants to the highest of them, the top and the products, in eV", "methods_and_checks": ["Plane-wave PAW DFT. rev-vdW-DF2 made the structures and vibrations, from starts that learned potentials proposed, and r²SCAN+rVV10, optB88-vdW and RPBE are single points on those structures. optB88-vdW is close kin to rev-vdW-DF2, so their agreement shows little, and RPBE has no dispersion, so it binds large fragments too weakly. A star marks what is adsorbed. Each fragment is alone in its cell on a clean face, where a film that grows is crowded and rough. Energies are electronic, with no zero-point energy unless they say so. Against 15 barriers of small molecules on Ru, Rh, Ir and NiAl, derived from measurements (three are those of functionals that match molecular beams, one of them RPBE), the mean absolute error was 0.41 eV (46% of the mean size) in rev-vdW-DF2, 0.50 (55%) in r²SCAN+rVV10, 0.35 (39%) in optB88-vdW and 0.16 (18%) in RPBE. On average rev-vdW-DF2 put the 7 from the gas 0.56 eV (77%) too low, the 5 splittings on the surface 0.29 eV (31%) too low and the 3 recombinations 0.28 eV (22%) too high. In rev-vdW-DF2, 29 differences between them of over 0.2 eV (0.87 on average) were 58% off, and 86% had the right sign. So rev-vdW-DF2 missed our pass mark (0.2 eV and 25%, with differences under 50% off and 85% right in sign). RPBE met it. Trends between faces are barely tested. No measured case had a halogen, a precursor or a large ligand, or was on Mo or a silicide. In all 26 whole reactions that were checked against tabulated enthalpies (of metal halides, carbonyls and RuO₄), all four methods put the way from the gaseous precursor to the film too far uphill, by a mean 1.6 to 1.9 eV a molecule (47% to 57% of the mean size). Their spread doesn't show this error, and how it's shared among the steps is unknown."], "members": [{"member": "Pt(111)", "note": "On the lowest proposed path DFT couldn't converge this step's saddle, so the barrier is only an estimate, which may be too high or too low. Pt(MeCp)(CH3)3* is taken as it lands from the gas, with no full bond from its Pt to the slab. A form with one may be much lower, and may be the one in which it lands on another face.", "r²SCAN+rVV10": 0.72, "optB88-vdW": 0.8, "RPBE": 1.05}, {"member": "PtSi(011)", "note": "Pt(MeCp)(CH3)3* is taken as it lands from the gas, with no full bond from its Pt to the slab. A form with one may be much lower, and may be the one in which it lands on another face. ", "r²SCAN+rVV10": 1.54, "optB88-vdW": 1.54, "RPBE": 1.67}]}]}